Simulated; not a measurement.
{"formula": "Na2N2F", "space_group": "R-3m", "property": "relaxed structure and formation energy", "method": {"name": "r²SCAN", "program": "dft", "known_error": "On compounds other than oxides and halides in our tests, it missed measured formation enthalpies by 0.06 eV per atom and volumes by 1.6% on average. Its competing phases and elements may have used any of our builds. Put on one zero, their energies agreed within 0.13 meV per atom in nine of ten, but about one magnetic run in fifty ended in another state."}, "notes": ["A learned potential took the relaxation's first steps, and DFT finished it. No distortion of lower symmetry was looked for, except any that an order of spins or orbitals brings, so the crystal may be unstable against one.", "The hull is built from a list of measured and predicted phases of these elements, in the same method. Most of those were relaxed by a learned potential and then loosely by DFT, which in a few left the potential's cell as it was.", "The states at the Fermi level are averaged over about 0.1 eV.", "The formation energy is relative to bcc Na, N₂ molecules and F₂ molecules.", "Our list of phases has no other structure of this formula, so none was compared."], "caution": "Some of these results are doubtful; see the notes after them.", "structure": {"cell": {"a": 3.246, "c": 21.121}, "sites": [["Na", "6c", 0, 0, 0.2696], ["N", "6c", 0, 0, 0.4725], ["F", "3a", 0, 0, 0]], "relaxed_in": "r²SCAN", "before_relaxation": {"source": "a calculated one from the Alexandria database", "space_group": "R-3m", "cell": {"a": 3.324, "c": 21.357}, "sites": [["Na", "6c", 0, 0, 0.2692], ["N", "6c", 0, 0, 0.4724], ["F", "3a", 0, 0, 0]]}}, "values": {"formation_energy_eV_per_atom": -1.246, "energy_above_hull_meV_per_atom": 20, "cohesive_energy_eV_per_atom": 3.77, "band_gap_eV": 0.0, "states_at_fermi_level_per_eV_per_atom": 0.32, "unenhanced_sommerfeld_coefficient_mJ_per_K2_per_mol_of_atoms": 0.76, "density_g_per_cm3": 2.4, "volume_Å3_per_atom": 12.85, "magnetic_order": "ferromagnetic", "kind_of_order_is_decided_in_this_method": false, "net_moment_μB_per_formula_unit": 0.35, "dimensions_of_bonding": 3, "is_polar": false, "nearest_neighbours_Å": {"N–N": 1.16, "Na–F": 2.31}, "neighbours": {"Na": "3 F at 2.31 Å and 3 N at 2.46 Å [NaF₃N₃ octahedron, angles 83 to 94°]", "N": "1 N at 1.16 Å and 3 Na at 2.46 Å", "F": "6 Na at 2.31 Å"}, "shortest_distances_of_other_pairs_Å": {"Na–Na": 3.25}, "lowest_mixture_of_other_formulas": [{"formula": "NaN2", "space_group": "P4/mmm", "share_of_atoms": 0.6, "formation_energy_eV_per_atom": -0.142, "structure_is_from": "OQMD"}, {"formula": "NaF", "space_group": "Fm-3m", "share_of_atoms": 0.4, "formation_energy_eV_per_atom": -2.951, "structure_is_from": "the Materials Project"}], "energy_above_that_mixture_meV_per_atom": 20}, "notes_on_the_results": {"notes": ["Through its 3 N and 3 F, Na shares edges with 9 Na, and corners with 3 Na (Na–F–Na 180°).", "The relaxed crystal is itself among the listed phases, one from Alexandria.", "The magnetic order is undecided, since a rougher run with opposed spins, which are slight within the atomic spheres, ended near or below parallel spins and wasn't followed up. DFT often gives a metal weak moments that the real one lacks, so this one's may not be real."]}, "run_times": {"relaxation_and_ground_state": ["The learned potential PET-MAD, first guess at the structure, which DFT may not use (5 atoms): 14 s on 4 vCPUs (AMD EPYC).", "r²SCAN single point, 7 runs: from 7 s (5 atoms, 722 k-points, light settings) to 20 s (10 atoms, 361 k-points, spin-polarised, light settings) on 4 vCPUs (Intel Xeon), summing to 89 s.", "r²SCAN single point, 2 runs (10 atoms, 392 k-points, spin-polarised, light settings): 3 to 8 s each on 16 vCPUs.", "r²SCAN relaxation (5 atoms, 722 k-points, spin-polarised, 6 steps): 13 s on 16 vCPUs (Intel Xeon).", "r²SCAN single point with band energies (5 atoms, 1,350 k-points, bands at 319 k-points, spin-polarised): 11 s on 16 vCPUs (Intel Xeon).", "Together these used 16 vCPU-minutes."]}}